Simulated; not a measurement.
{"formula": "SrFe3(CO3)4", "space_group": "R3", "property": "a calculation that gave no result", "of": {"calculation": "piezoelectricity"}, "method": {"name": "piezoelectricity, for the crystal as relaxed in r²SCAN+U (U = 2.5 eV on Fe)", "program": "dft"}, "notes": ["Perturbation theory here doesn't take r²SCAN+U with spin. So this calculation moves atoms for the vibrations and the Born charges, and takes the electronic permittivity from HSE06, or failing that from PBEsol. It also repeats the whole in PBEsol, for comparison.", "The remaining notes are on the crystal's structure and ground state.", "In our tests on oxides, the gap in r²SCAN with a U missed measured ones by 0.5 eV on average, and was about as often too wide as too narrow.", "r²SCAN+U can choose the wrong magnetic order, or give one to a crystal that really has none.", "With a U, an order of the d orbitals can distort a crystal far more than it really does."], "caution": "The crystal's structure or ground state is in some doubt; see the notes after the results.", "structure": {"cell": {"a": 9.673, "c": 8.084}, "sites": [["Sr", "3a", 0, 0, 0], ["Fe", "9b", 0.008, 0.5469, 0.0236], ["C", "3a", 0, 0, 0.527], ["C", "9b", 0.1232, 0.3361, 0.8605], ["O", "9b", 0.0017, 0.1934, 0.206], ["O", "9b", 0.016, 0.5959, 0.5452], ["O", "9b", 0.1219, 0.4435, 0.5], ["O", "9b", 0.134, 0.1323, 0.5274]], "relaxed_in": "r²SCAN+U (U = 2.5 eV on Fe)", "starting_structure": "a calculated one from the Alexandria database"}, "ground_state": {"method": "r²SCAN+U", "program": "dft", "energy_above_hull_meV_per_atom": 27, "magnetic_order": "antiferromagnetic"}, "notes_on_the_results": {"notes": ["Under a small strain the magnetic atoms' orbitals changed their filling, so the response couldn't be followed.", "The remaining notes are on the crystal's structure and ground state.", "The crystal's relaxation began in space group R32 with 20 atoms in the primitive cell, and didn't keep that symmetry."]}, "run_times": {"this_calculation": ["r²SCAN+U finite-difference Γ-point phonons with their ground state (40 atoms, 24 k-points, spin-polarised): 2.6 h on 16 vCPUs (AMD EPYC).", "r²SCAN+U single point with Berry-phase polarisation, 125 runs (40 atoms, spin-polarised): from 50 s (36 k-points) to 2.4 min (48 k-points) on 16 vCPUs (AMD EPYC), summing to 2.7 h.", "HSE06 single point (40 atoms, 8 k-points, spin-polarised): 25 min on 16 vCPUs (AMD EPYC).", "HSE06 DFPT permittivity and Born charges with their ground state (40 atoms, 8 k-points, spin-polarised): 69 min on 32 vCPUs (AMD EPYC).", "Together these used 129 vCPU-hours."]}}